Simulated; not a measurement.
{"material": "P2₁/c XeF₃(010) on Amm2 BaTiO₃(100)", "family": "junctions of semiconductors and insulators", "design": {"substrate": "BaTiO3 Amm2", "film": "XeF3", "fit": 1}, "method": "One abrupt interface between two stoichiometric slabs in vacuum, at 0 K, with the film strained to the substrate. Indices are on the axes of each space group's standard setting. Each crystal was relaxed beforehand in r²SCAN+rVV10 in VASP. The learned potential PET-MAD ranked its faces and endings, and with D3 chose the arrangement, and but for magnetic metals and some other magnets set the film's thinning and inner displacements and each slab's far face, which DFT holds as they are. r²SCAN+rVV10 in our DFT code (PAW, 480 eV, dipole correction) relaxed up to 6 Å on each side of the interface, and the same atoms of each slab alone, for up to three pairs of endings. The values are those of the pair with the highest work of separation less the cost of its two cuts, which is the potential's less what the bare slabs gain in DFT. Band edges are those of the unstrained bulk crystals in HSE06, plus any spin–orbit shift from r²SCAN in VASP, lined up by the atoms' potentials in each slab's middle, and followed to the interface along any field there.", "check_against_measurements": {"summary": "The valence offsets were compared with published measurements on 103 pairs, whatever face was measured, and the conduction offsets on 40, many of them derived from measured gaps. They were 0.91 and 0.93 eV off (root mean square). Half of the valence offsets were within 0.38 eV, but 19 missed by over 1 eV, and the worst by 3.9 eV. Sorted afterwards, those with a face that is said to be made neutral by a partly filled plane, or with a warning of a field, did no better than predicting no change, and those with a gap of over 6 eV were about 1.2 eV off. The work and the dipole are unchecked. About a fifth of the library was added after this comparison: most of its magnets, ordered alloys and semimetals, every crystal of over 24 atoms, and those with Pr, Nd or a noble gas.", "properties": {"valence offset": {"bar": "missed, with a mean error in a change of 0.92 eV, against a bar of 0.35 and 1.76 for predicting no change", "least_change_taken_as_resolved": "0.95 eV"}, "conduction offset": {"bar": "missed, with a mean error in a change of 0.70 eV, against a bar of 0.35 and 1.42 for predicting no change", "least_change_taken_as_resolved": "0.95 eV"}}}, "warnings": ["Nothing tests how far the two crystals would react in time, or whether this interface could be grown. Other faces, endings or oxygen contents can give very different values."], "caution": "Some of these results are doubtful; see the notes after them.", "substrate": {"formula": "BaTiO3", "space_group": "Amm2", "lattice_lengths_A": [3.972, 5.668, 5.683], "face": "(100)", "cells_in_the_ending": 1, "outer_planes_before_relaxing": "TiO₂, BaO at 2.0 Å", "on_the_relaxed_bare_face": "each element's outermost atom lies at a depth of 0.0 Å for O, 0.1 Å for Ti and 1.9 Å for Ba", "hse06_gap_eV": 3.52, "r2scan_rvv10_gap_without_spin_orbit_coupling_eV": 2.44, "spin_orbit_coupling_included": true, "bare_ionisation_energy_eV": 7.52, "bare_electron_affinity_eV": 4.0}, "film": {"formula": "XeF3", "space_group": "P2_1/c", "lattice_lengths_A": [6.26, 7.213, 6.157], "face": "(010)", "cells_in_the_ending": 1, "outer_planes_before_relaxing": "F, F₂ at 0.7 Å, Xe₂ at 1.4 Å, F₂ at 2.1 Å", "on_the_relaxed_bare_face": "each element's outermost atom lies at a depth of 0.0 Å for F and 1.3 Å for Xe", "note": "The lattice lengths are the unstrained crystal's, and the bare levels the strained film's.", "hse06_gap_eV": 4.23, "r2scan_rvv10_gap_without_spin_orbit_coupling_eV": 3.42, "spin_orbit_coupling_included": true, "bare_ionisation_energy_eV": 8.95, "bare_electron_affinity_eV": 4.71}, "fit": "2 cells of XeF₃(010) on 5 of BaTiO₃(100), with [101] along [031], in 80.5 Å² and 205 atoms; the film is strained by +4.4% and +0.1% in the plane and −2.0% along its normal", "values": {"valence_offset_eV": -1.37, "conduction_offset_eV": -0.65, "work_of_separation_J_per_m2": 0.93, "shortest_distance_across_A": 1.87, "interface_dipole_eV": 0.06, "alignment": "staggered (type II), with the lower conduction edge in XeF₃ and the higher valence edge in BaTiO₃"}, "standard_errors": {}, "definitions": {"valence_offset_eV": "The film's valence edge less the substrate's.", "conduction_offset_eV": "The film's conduction edge less the substrate's.", "work_of_separation_J_per_m2": "The energy to part the interface into two relaxed slabs, with the film still strained.", "shortest_distance_across_A": "The shortest distance between an atom of the substrate and one of the film.", "interface_dipole_eV": "How far joining raises the film's levels against the substrate's, from where a common vacuum level puts them."}, "search": ["the learned potential PET-MAD, with D3's dispersion, relaxed 32 placings of 2 pairs of endings, and has a work of separation of 1.26 J/m² for this one", "BaTiO₃ ends, before relaxing and in one cell of its face, in TiO₂, BaO at 2.0 Å", "XeF₃ ends, before relaxing and in one cell of its face, in F, F₂ at 0.7 Å, Xe₂ at 1.4 Å, F₂ at 2.1 Å"], "other_endings": [], "bonding": "shortest distance across 1.87 Å (F–Ti, the film's atom first); contacts within 1.17 times their covalent radii and 0.7 Å of both atoms' shortest: F–Ti 6.2 per nm² at 1.87–2.11 Å, Xe–O 1.2 per nm² at 1.98 Å", "structure": {"cell_A": [[-8.016, 4.013, 0.0], [-4.035, -8.027, 0.0], [0.0, 0.0, 50.4]], "symbols": "Ba O Ti O O Ba O Ti O O Ba O Ti O O Ba O Ti O O Ba O Ti O O Ba O Ti O O Ba O Ti O O Ba O Ti O O Ba O Ti O O Ba O Ti O O Ba O Ti O O Ba O Ti O O Ba O Ti O O Ba O Ti O O Ba O Ti O O Ba O Ti O O Ba O Ti O O Ba O Ti O O Ba O Ti O O Ba O Ti O O Ba O Ti O O Ba O Ti O O Ba O Ti O O Ba O Ti O O Ba O Ti O O F F F Xe Xe F F F F F F Xe Xe F F F F F F Xe Xe F F F F F F Xe Xe F F F F F F Xe Xe F F F F F F Xe Xe F F F F F F Xe Xe F F F F F F Xe Xe F F F F F F Xe Xe F F F F F F Xe Xe F F F", "substrate_atoms": 125, "positions_from_the_learned_potential_A": [[-8.03, -4.02, 6.9], [-5.97, -1.95, 6.85], [-6.05, -2.04, 8.74], [-5.99, -3.95, 8.76], [-7.97, -1.97, 8.76], [-8.03, -4.01, 10.79], [-5.97, -1.95, 10.79], [-6.07, -2.05, 12.76], [-5.98, -3.93, 12.76], [-7.95, -1.96, 12.76], [-8.03, -4.01, 14.74], [-5.97, -1.95, 14.74], [-6.07, -2.05, 16.73], [-5.98, -3.93, 16.73], [-7.95, -1.96, 16.73], [-8.03, -4.01, 18.71], [-5.97, -1.95, 18.71], [-6.09, -2.07, 20.73], [-5.97, -3.93, 20.69], [-7.94, -1.96, 20.69], [-8.05, -4.04, 22.7], [-5.96, -1.96, 22.66], [-6.16, -2.09, 24.59], [-5.97, -3.94, 24.62], [-7.93, -2.0, 24.51], [-8.02, -0.0, 6.9], [-5.96, 2.06, 6.85], [-6.04, 1.97, 8.74], [-5.98, 0.07, 8.76], [-7.96, 2.05, 8.76], [-8.02, 0.0, 10.79], [-5.96, 2.06, 10.79], [-6.06, 1.97, 12.76], [-5.97, 0.08, 12.76], [-7.94, 2.06, 12.76], [-8.02, 0.01, 14.74], [-5.96, 2.06, 14.74], [-6.06, 1.97, 16.73], [-5.97, 0.08, 16.73], [-7.94, 2.06, 16.73], [-8.02, 0.01, 18.71], [-5.96, 2.06, 18.71], [-6.09, 1.94, 20.74], [-5.98, 0.08, 20.69], [-7.94, 2.06, 20.69], [-8.08, 0.02, 22.78], [-5.96, 2.04, 22.66], [-6.14, 1.9, 24.67], [-6.01, 0.08, 24.61], [-7.91, 2.07, 24.65], [-4.02, -4.02, 6.9], [-1.96, -1.95, 6.85], [-2.04, -2.04, 8.74], [-9.99, 0.07, 8.76], [-3.95, -1.97, 8.76], [-4.02, -4.01, 10.79], [-1.96, -1.95, 10.79], [-2.05, -2.05, 12.76], [-9.98, 0.08, 12.76], [-3.94, -1.96, 12.76], [-4.02, -4.01, 14.74], [-1.96, -1.95, 14.74], [-2.05, -2.05, 16.73], [-9.98, 0.08, 16.73], [-3.94, -1.96, 16.73], [-4.02, -4.01, 18.71], [-1.96, -1.95, 18.71], [-2.08, -2.07, 20.77], [-9.99, 0.08, 20.68], [-3.93, -1.95, 20.69], [-3.99, -4.0, 22.8], [-1.97, -2.01, 22.68], [-2.17, -1.75, 24.79], [-9.85, 0.15, 25.09], [-3.93, -1.93, 24.64], [-4.01, -0.0, 6.9], [-5.98, -5.96, 6.85], [-6.06, -6.05, 8.74], [-1.97, 0.07, 8.76], [-7.98, -5.98, 8.76], [-4.01, 0.0, 10.79], [-5.98, -5.96, 10.79], [-6.08, -6.06, 12.76], [-1.96, 0.08, 12.76], [-7.96, -5.97, 12.76], [-4.01, 0.01, 14.74], [-5.98, -5.97, 14.74], [-6.08, -6.06, 16.73], [-1.96, 0.08, 16.73], [-7.96, -5.97, 16.73], [-4.01, 0.01, 18.71], [-5.98, -5.97, 18.71], [-6.09, -6.08, 20.72], [-1.95, 0.09, 20.71], [-7.94, -5.97, 20.68], [-4.06, 0.02, 22.73], [-5.97, -5.94, 22.67], [-6.12, -5.99, 24.6], [-1.97, 0.09, 24.52], [-7.88, -5.96, 24.65], [-8.01, 4.01, 6.9], [-9.98, -1.95, 6.85], [-10.07, -2.04, 8.74], [-10.0, -3.95, 8.76], [-3.96, -5.98, 8.76], [-12.04, -4.01, 10.79], [-9.98, -1.95, 10.79], [-10.08, -2.05, 12.76], [-10.0, -3.93, 12.76], [-3.95, -5.97, 12.76], [-12.05, -4.01, 14.74], [-9.98, -1.95, 14.74], [-10.08, -2.05, 16.73], [-10.0, -3.93, 16.73], [-3.95, -5.97, 16.73], [-12.05, -4.01, 18.71], [-9.98, -1.95, 18.71], [-10.1, -2.05, 20.74], [-10.0, -3.92, 20.7], [-3.94, -5.96, 20.69], [-0.01, -0.02, 22.73], [-9.97, -1.91, 22.67], [-10.1, -2.23, 24.66], [-9.99, -3.99, 24.55], [-3.86, -6.0, 24.59], [-9.91, -4.33, 43.55], [-7.72, 1.3, 43.11], [-2.84, 0.76, 42.98], [-7.32, -5.49, 42.23], [-11.31, -3.61, 42.29], [-7.87, -3.73, 41.49], [-2.89, -4.3, 41.39], [-4.71, -6.9, 41.03], [-7.63, 2.08, 39.99], [-9.96, -3.3, 39.36], [-8.88, -0.74, 39.26], [-2.28, -0.52, 38.61], [-4.31, -4.53, 38.59], [-1.68, -2.3, 37.97], [-0.61, 0.24, 37.87], [-2.95, -5.1, 37.2], [-9.97, -4.08, 36.37], [-7.64, 1.25, 35.71], [-2.67, 0.7, 35.59], [-7.33, -5.54, 35.02], [-11.35, -3.51, 35.01], [-7.98, -3.75, 34.43], [-2.99, -4.3, 34.33], [-4.72, -6.95, 33.65], [-7.71, 2.08, 32.84], [-10.01, -3.28, 32.16], [-8.98, -0.73, 32.07], [-2.27, -0.52, 31.54], [-4.44, -4.58, 31.41], [-1.67, -2.34, 31.1], [-0.57, 0.22, 30.8], [-3.2, -5.22, 29.93], [-10.8, -4.13, 28.72], [-8.05, 1.52, 28.02], [-3.84, 0.66, 27.62], [-8.16, -5.43, 27.9], [-4.19, -7.25, 27.69], [-8.03, -3.52, 28.36], [-9.71, -2.1, 26.56], [-5.66, -6.11, 26.59], [-3.88, -2.32, 43.55], [-5.73, -4.72, 43.11], [-8.87, -1.25, 42.98], [-9.32, 0.53, 42.23], [-5.29, -1.6, 42.29], [-1.85, -1.72, 41.49], [-4.88, 1.72, 41.39], [-6.7, -0.88, 41.03], [-5.64, -3.94, 39.99], [-3.93, -1.29, 39.36], [-2.85, 1.27, 39.26], [-8.3, -2.53, 38.61], [-6.3, 1.49, 38.59], [-7.7, -4.31, 37.97], [-6.64, -1.77, 37.87], [-4.94, 0.92, 37.2], [-3.95, -2.07, 36.37], [-5.65, -4.77, 35.71], [-8.7, -1.31, 35.59], [-9.32, 0.48, 35.02], [-5.33, -1.5, 35.01], [-1.95, -1.75, 34.43], [-4.98, 1.72, 34.33], [-6.71, -0.93, 33.65], [-5.72, -3.94, 32.84], [-3.98, -1.28, 32.16], [-2.95, 1.27, 32.07], [-8.33, -2.52, 31.47], [-6.43, 1.4, 31.44], [-7.91, -4.39, 30.97], [-6.59, -1.89, 30.74], [-5.12, 0.73, 30.01], [-3.2, -2.33, 29.19], [-6.55, -5.54, 29.02], [-8.28, -0.94, 28.66], [-8.91, 0.03, 26.96], [-4.74, -2.16, 27.98], [-2.05, -1.58, 26.62], [-5.86, 2.18, 26.63], [-6.34, -1.95, 26.63]], "relaxed_positions_A": [[-8.03, -4.02, 6.9], [-5.97, -1.95, 6.85], [-6.05, -2.04, 8.74], [-5.99, -3.95, 8.76], [-7.97, -1.97, 8.76], [-8.03, -4.01, 10.79], [-5.97, -1.95, 10.79], [-6.07, -2.05, 12.76], [-5.98, -3.93, 12.76], [-7.95, -1.96, 12.76], [-8.03, -4.01, 14.74], [-5.97, -1.95, 14.74], [-6.07, -2.05, 16.73], [-5.98, -3.93, 16.73], [-7.95, -1.96, 16.73], [-8.03, -4.01, 18.71], [-5.97, -1.95, 18.71], [-6.08, -2.06, 20.67], [-5.96, -3.91, 20.7], [-7.93, -1.95, 20.69], [-8.03, -4.01, 22.68], [-5.96, -1.95, 22.67], [-6.13, -2.01, 24.55], [-5.94, -3.94, 24.62], [-7.92, -1.97, 24.55], [-8.02, -0.0, 6.9], [-5.96, 2.06, 6.85], [-6.04, 1.97, 8.74], [-5.98, 0.07, 8.76], [-7.96, 2.05, 8.76], [-8.02, 0.0, 10.79], [-5.96, 2.06, 10.79], [-6.06, 1.97, 12.76], [-5.97, 0.08, 12.76], [-7.94, 2.06, 12.76], [-8.02, 0.01, 14.74], [-5.96, 2.06, 14.74], [-6.06, 1.97, 16.73], [-5.97, 0.08, 16.73], [-7.94, 2.06, 16.73], [-8.02, 0.01, 18.71], [-5.96, 2.06, 18.71], [-6.08, 1.95, 20.68], [-5.97, 0.09, 20.69], [-7.93, 2.06, 20.7], [-8.06, 0.04, 22.74], [-5.95, 2.04, 22.68], [-6.11, 1.91, 24.59], [-5.98, 0.07, 24.63], [-7.87, 2.08, 24.67], [-4.02, -4.02, 6.9], [-1.96, -1.95, 6.85], [-2.04, -2.04, 8.74], [-9.99, 0.07, 8.76], [-3.95, -1.97, 8.76], [-4.02, -4.01, 10.79], [-1.96, -1.95, 10.79], [-2.05, -2.05, 12.76], [-9.98, 0.08, 12.76], [-3.94, -1.96, 12.76], [-4.02, -4.01, 14.74], [-1.96, -1.95, 14.74], [-2.05, -2.05, 16.73], [-9.98, 0.08, 16.73], [-3.94, -1.96, 16.73], [-4.02, -4.01, 18.71], [-1.96, -1.95, 18.71], [-2.07, -2.06, 20.74], [-9.98, 0.09, 20.69], [-3.93, -1.94, 20.7], [-3.98, -3.97, 22.76], [-1.96, -2.0, 22.71], [-2.15, -1.69, 24.76], [-9.76, 0.13, 25.14], [-3.93, -1.92, 24.64], [-4.01, -0.0, 6.9], [-5.98, -5.96, 6.85], [-6.06, -6.05, 8.74], [-1.97, 0.07, 8.76], [-7.98, -5.98, 8.76], [-4.01, 0.0, 10.79], [-5.98, -5.96, 10.79], [-6.08, -6.06, 12.76], [-1.96, 0.08, 12.76], [-7.96, -5.97, 12.76], [-4.01, 0.01, 14.74], [-5.98, -5.97, 14.74], [-6.08, -6.06, 16.73], [-1.96, 0.08, 16.73], [-7.96, -5.97, 16.73], [-4.01, 0.01, 18.71], [-5.98, -5.97, 18.71], [-6.08, -6.07, 20.68], [-1.95, 0.1, 20.71], [-7.94, -5.96, 20.69], [-4.02, 0.04, 22.72], [-5.96, -5.93, 22.68], [-6.09, -5.88, 24.57], [-1.94, 0.1, 24.57], [-7.86, -5.94, 24.67], [-8.01, 4.01, 6.9], [-9.98, -1.95, 6.85], [-10.07, -2.04, 8.74], [-10.0, -3.95, 8.76], [-3.96, -5.98, 8.76], [-12.04, -4.01, 10.79], [-9.98, -1.95, 10.79], [-10.08, -2.05, 12.76], [-10.0, -3.93, 12.76], [-3.95, -5.97, 12.76], [-12.05, -4.01, 14.74], [-9.98, -1.95, 14.74], [-10.08, -2.05, 16.73], [-10.0, -3.93, 16.73], [-3.95, -5.97, 16.73], [-12.05, -4.01, 18.71], [-9.98, -1.95, 18.71], [-10.1, -2.05, 20.69], [-9.99, -3.91, 20.7], [-3.94, -5.96, 20.7], [-0.01, -0.0, 22.71], [-9.96, -1.9, 22.68], [-10.07, -2.22, 24.58], [-9.97, -3.98, 24.56], [-3.84, -5.96, 24.62], [-9.96, -4.39, 43.48], [-7.77, 1.24, 43.05], [-2.89, 0.71, 42.91], [-7.37, -5.55, 42.16], [-11.36, -3.66, 42.23], [-7.92, -3.79, 41.42], [-2.94, -4.35, 41.32], [-4.75, -6.96, 40.96], [-7.68, 2.03, 39.93], [-10.01, -3.35, 39.29], [-8.93, -0.8, 39.19], [-2.32, -0.58, 38.55], [-4.35, -4.58, 38.52], [-1.73, -2.36, 37.91], [-0.66, 0.18, 37.8], [-3.0, -5.16, 37.14], [-10.02, -4.13, 36.3], [-7.69, 1.19, 35.65], [-2.72, 0.64, 35.53], [-7.38, -5.59, 34.95], [-11.4, -3.57, 34.94], [-8.02, -3.81, 34.37], [-3.04, -4.35, 34.26], [-4.77, -7.0, 33.58], [-7.76, 2.03, 32.77], [-10.06, -3.34, 32.09], [-9.03, -0.79, 32.0], [-2.33, -0.57, 31.5], [-4.46, -4.67, 31.39], [-1.72, -2.38, 31.1], [-0.64, 0.15, 30.79], [-3.18, -5.37, 30.01], [-10.92, -4.29, 28.68], [-7.92, 1.41, 27.63], [-3.85, 0.58, 27.6], [-8.16, -5.55, 27.85], [-4.24, -7.34, 27.61], [-8.11, -3.64, 28.25], [-9.74, -2.04, 26.64], [-5.66, -6.11, 26.61], [-3.93, -2.38, 43.48], [-5.78, -4.78, 43.05], [-8.92, -1.3, 42.91], [-9.36, 0.47, 42.16], [-5.34, -1.66, 42.23], [-1.9, -1.78, 41.42], [-4.93, 1.67, 41.32], [-6.75, -0.94, 40.96], [-5.69, -3.99, 39.93], [-3.98, -1.35, 39.29], [-2.9, 1.21, 39.19], [-8.35, -2.58, 38.55], [-6.34, 1.44, 38.52], [-7.75, -4.36, 37.91], [-6.69, -1.82, 37.8], [-4.99, 0.86, 37.14], [-4.0, -2.13, 36.3], [-5.7, -4.83, 35.65], [-8.75, -1.37, 35.53], [-9.37, 0.43, 34.95], [-5.38, -1.56, 34.94], [-2.0, -1.8, 34.37], [-5.03, 1.67, 34.26], [-6.76, -0.98, 33.58], [-5.77, -3.99, 32.77], [-4.03, -1.33, 32.09], [-3.0, 1.22, 32.0], [-8.4, -2.56, 31.4], [-6.48, 1.33, 31.37], [-7.96, -4.42, 30.93], [-6.66, -1.97, 30.71], [-5.16, 0.64, 30.01], [-3.26, -2.58, 29.21], [-6.64, -5.72, 29.03], [-8.37, -0.95, 28.71], [-8.93, -0.12, 26.92], [-4.74, -2.33, 27.93], [-2.06, -1.7, 26.63], [-5.77, 2.33, 26.64], [-6.31, -1.99, 26.64]], "largest_force_eV_per_A": 0.243}, "notes_on_the_results": {"warnings": ["The joined cell has rearranged, moving an atom of F in XeF₃ by 2.2 Å, and another search could end elsewhere.", "The crystals have begun to react or mix, and the values include that. These atoms have lost at least half of their shortest bonds to their own crystal, and are bonded to the other: 1 F of XeF₃ (from Xe to Ti).", "XeF₃ relaxed to a volume 11% under that of the measured structure from which it started.", "This crystal is an adduct of XeF₂ and XeF₄ molecules, and has no trivalent xenon."]}, "run_times": ["structure search with the learned potential PET-MAD and D3 (205 atoms): 1,337 s on 16 vCPUs (AMD EPYC).", "r²SCAN+rVV10 potentials and edges of a bulk crystal in our DFT code, 2 runs (5 to 16 atoms): 9 to 17 s each on 16 vCPUs (AMD EPYC, Intel Xeon).", "HSE06 band edges of a bulk crystal in our DFT code, 2 runs (5 to 16 atoms): 10 to 19 s each on 16 vCPUs (AMD EPYC, Intel Xeon).", "r²SCAN+rVV10 relaxation of a slab in our DFT code, 3 runs (80 to 205 atoms): 107 to 1,621 s each on 16 vCPUs (Intel Xeon).", "r²SCAN+rVV10 single point of a slab in our DFT code (205 atoms): 299 s on 60 vCPUs (Intel Xeon).", "r²SCAN+rVV10 single point of a slab in our DFT code, 2 runs (80 to 125 atoms): 50 to 182 s each on 16 vCPUs (AMD EPYC, Intel Xeon)."]}